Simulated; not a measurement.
{"formula": "Tl5ICl4", "space_group": "C2/m", "property": "band gap", "method": {"name": "HSE06, without phonons or spin–orbit coupling, but for the values that name the coupling", "program": "dft", "known_error": "In our tests on ten halides of Tl or Pb, HSE06 without spin–orbit coupling missed the measured gap by 0.3 eV on average, either way."}, "notes": ["The change that spin–orbit coupling makes to the gap is from HSE06 made self-consistent with it.", "In our tests on five halides of Tl or Pb, HSE06's gap with the coupling was 0.4 to 1.0 eV narrower than the measured one.", "Coordinates of k are in the reciprocal axes of the conventional cell."], "values": {"band_gap_eV": 2.88, "gap_type": "indirect, but nearly direct", "valence_top_at": "zone-boundary point k = (1, 0, −0.5)", "conduction_bottom_at": "zone-boundary point k = (0, 0, 0.5)", "least_direct_gap_eV": 2.9, "least_direct_gap_at": "zone-boundary point k = (0, 0, 0.5)", "band_gap_with_spin_orbit_eV": 2.62, "least_direct_gap_with_spin_orbit_eV": 2.64}, "structure": {"cell": {"a": 14.816, "b": 4.636, "c": 11.1, "beta": 118.72}, "sites": [["Tl", "2a", 0, 0, 0], ["Tl", "4i", 0.2045, 0, 0.8266], ["Tl", "4i", 0.378, 0, 0.6041], ["I", "2c", 0, 0, 0.5], ["Cl", "4i", 0.2087, 0, 0.2797], ["Cl", "4i", 0.4206, 0, 0.1216]], "relaxed_in": "r²SCAN+rVV10", "starting_structure": "a calculated one from the Alexandria database"}, "ground_state": {"method": "r²SCAN+rVV10", "program": "dft", "energy_above_hull_meV_per_atom": 37, "band_gap_eV": 2.44, "band_gap_with_spin_orbit_eV": 2.18, "magnetic_order": "none"}, "run_times": {"this_property": ["HSE06 single point with band energies, 2 runs (10 atoms): 7 s (16 k-points, bands at 2 k-points) and 16 s (30 k-points, bands at 4 k-points) on 16 vCPUs (AMD EPYC).", "HSE06+SOC single point with band energies (10 atoms, 16 k-points, bands at 2 k-points): 58 s on 16 vCPUs (AMD EPYC).", "Together these used 22 vCPU-minutes."]}}